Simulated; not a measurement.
{"formula": "SrAuIn2", "space_group": "Cmcm", "property": "electric field gradients and quadrupole couplings", "method": {"name": "r²SCAN", "program": "dft", "known_error": "These runs use's own PAW data, which differ from the ground state's."}, "notes": ["The gradients are for atoms at rest. Vzz is the tensor's principal value of largest size. A coupling is the size of eQVzz/h, for the isotope's tabulated quadrupole moment Q (Stone, IAEA, INDC(NDS)-0833, 2021).", "Spin–orbit coupling is left out, which can move the gradients at and beside Au and In. In our tests it moved some heavy elements' by next to nothing, and Bi's in Bi₂Se₃ by over half."], "caution": "Some of these results are doubtful; see the notes after them.", "structure": {"cell": {"a": 4.692, "b": 11.303, "c": 7.696}, "sites": [["Sr", "4c", 0, 0.0724, 0.25], ["Au", "4c", 0, 0.7875, 0.25], ["In", "8f", 0, 0.3599, 0.0536]], "relaxed_in": "r²SCAN", "starting_structure": "a calculated one from the Alexandria database"}, "values": {"sites": {"Sr": {"Vzz_1e21_V_per_m2": 4.84, "asymmetry": 0.63, "isotope": "87Sr", "quadrupole_coupling_size_MHz": 35.7, "highest_NQR_line_MHz": 5.76}, "Au": {"Vzz_1e21_V_per_m2": -6.65, "asymmetry": 0.11, "Vzz_axis": "along a", "isotope": "197Au", "quadrupole_coupling_size_MHz": 87.9, "highest_NQR_line_MHz": 44.1}, "In": {"Vzz_1e21_V_per_m2": 6.51, "asymmetry": 0.62, "isotope": "115In", "quadrupole_coupling_size_MHz": 121, "highest_NQR_line_MHz": 19.6}}}, "ground_state": {"method": "r²SCAN", "program": "dft", "energy_above_hull_meV_per_atom": 5, "magnetic_order": "none"}, "notes_on_the_results": {"notes": ["By Löwdin's projections in the DFT code, Au's d orbitals hold 9.60 electrons, and dxy + dx²−y² − (dxz + dyz)/2 − dz² is 0.00, with z along the axis of Vzz. These counts move charge from anions to cations, so they compare only between sites with like neighbours, and to about 0.03 electron. A positive imbalance makes Vzz more positive, but uneven p orbitals, which aren't counted, often outweigh it.", "The gradient at Au is less sure than the known error says. Those of linear gold(I) were 11 to 38% too small, and those of square-planar gold(III) up to 1.9 mm/s off, most of all where the measured one is near zero.", "At Sr and In, a coarser mesh of k-points may change the gradient by up to a quarter, or by 0.04 × 10²¹ V/m² where it is small."]}, "run_times": {"this_property": ["r²SCAN single point with electric field gradients (8 atoms, 2,160 k-points): 2.3 min on 4 vCPUs (Intel Xeon).", "r²SCAN single point with electric field gradients on a coarser k-mesh as a check (8 atoms, 960 k-points): 49 s on 4 vCPUs (Intel Xeon).", "r²SCAN single point (8 atoms, 540 k-points): 39 s on 4 vCPUs (AMD EPYC).", "Together these used 15 vCPU-minutes."]}}